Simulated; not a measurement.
{"formula": "VIrGa", "space_group": "Cmcm", "property": "Bader charges", "method": {"name": "r²SCAN, with Bader's analysis of the density", "program": "our DFT code", "known_error": "In our tests on over 100 crystals, our DFT code's and VASP's mean charges of an element differed by 0.01 e in the median, and by about 0.3 e at most, in perchlorates, where our DFT code's match a calculation with all the electrons."}, "notes": ["A Bader charge is not an oxidation state: in a salt it's usually smaller, and in an alloy it also counts how the atoms share the space.", "Our own script averages the atoms' charges, and gives any maximum of the density on a bond between two like atoms of a non-metal or metalloid to those atoms.", "Electrons between the atoms, as in an electride, count as an atom's unless the density has a maximum there.", "The values leave out spin–orbit coupling."], "caution": "The crystal's structure or ground state is in some doubt; see the notes after the results.", "values": {"mean_charges_e": {"V": 0.98, "Ir": -1.33, "Ga": 0.36}, "mean_basin_volumes_Å3": {"V": 10.1, "Ir": 19.6, "Ga": 11.8}}, "structure": {"cell": {"a": 4.201, "b": 9.448, "c": 4.174}, "sites": [["V", "4c", 0, 0.0735, 0.25], ["Ir", "4c", 0, 0.4055, 0.25], ["Ga", "4c", 0, 0.7518, 0.25]], "relaxed_in": "r²SCAN", "starting_structure": "a calculated one from the Alexandria database"}, "ground_state": {"method": "r²SCAN", "program": "our DFT code", "energy_above_hull_meV_per_atom": 35, "magnetic_order": "antiferromagnetic"}, "notes_on_the_results": {"notes": ["The remaining notes are on the crystal's structure and ground state.", "Only some starts reach its moments, and DFT often gives such a metal moments that the real one lacks, so this one's may not be real."]}, "run_times": {"this_property": ["Our DFT code, r²SCAN single point with Bader charges (12 atoms, 576 k-points, spin-polarised): 29 s on 16 vCPUs (AMD EPYC)."]}}